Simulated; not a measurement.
{"formula": "C11H14N4O9", "space_group": "P2_1", "property": "Bader charges", "method": {"name": "r²SCAN+rVV10, with Bader's analysis of the density", "program": "our DFT code", "known_error": "In our tests on over 100 crystals, our DFT code's and VASP's mean charges of an element differed by 0.01 e in the median, and by about 0.3 e at most, in perchlorates, where our DFT code's match a calculation with all the electrons."}, "notes": ["Sites are numbered by element in the order of the structure's list, and are given only where an element's atoms differ by 0.05 e or more.", "A Bader charge is not an oxidation state: in a salt it's usually smaller, and in an alloy it also counts how the atoms share the space.", "Our own script averages the atoms' charges, and gives any maximum of the density on a bond between two like atoms of a non-metal or metalloid to those atoms.", "The remaining notes are on the crystal's structure and ground state.", "In a crystal of molecules, the gap in r²SCAN+rVV10 was typically 35 to 45% narrower than by G₀W₀ in our tests."], "caution": "The crystal's structure or ground state is in some doubt; see the notes after the results.", "structure": {"cell": {"a": 9.526, "b": 6.018, "c": 12.793, "beta": 110.65}, "sites": [["C", "2a", 0.0666, 0, 0.3057], ["C", "2a", 0.1237, 0.2053, 0.4858], ["C", "2a", 0.1861, 0.0482, 0.419], ["C", "2a", 0.207, 0.2309, 0.9436], ["C", "2a", 0.2261, 0.3122, 0.0482], ["C", "2a", 0.2464, 0.8356, 0.4878], ["C", "2a", 0.2765, 0.0334, 0.9331], ["C", "2a", 0.3252, 0.6862, 0.4311], ["C", "2a", 0.3229, 0.2095, 0.1518], ["C", "2a", 0.3662, 0.9184, 0.0267], ["C", "2a", 0.3911, 0.0049, 0.1311], ["H", "2a", -0.0321, 0.9228, 0.3154], ["H", "2a", 0.0497, 0.115, 0.5195], ["H", "2a", 0.032, 0.1566, 0.2609], ["H", "2a", 0.0591, 0.3353, 0.4303], ["H", "2a", 0.1063, 0.8907, 0.2541], ["H", "2a", 0.135, 0.318, 0.8705], ["H", "2a", 0.211, 0.285, 0.5554], ["H", "2a", 0.1549, 0.7448, 0.5009], ["H", "2a", 0.2821, 0.127, 0.4058], ["H", "2a", 0.2779, 0.4695, 0.3097], ["H", "2a", 0.3011, -0.0275, 0.6462], ["H", "2a", 0.4147, 0.7661, 0.6432], ["H", "2a", 0.4332, 0.0125, 0.5891], ["H", "2a", 0.4183, 0.7636, 0.0176], ["O", "2a", 0.1155, 0.5522, 0.1362], ["O", "2a", 0.0953, 0.6263, 0.9661], ["O", "2a", 0.1788, 0.0494, 0.7416], ["O", "2a", 0.232, 0.5567, 0.3567], ["O", "2a", 0.3103, 0.7608, 0.8191], ["O", "2a", 0.3473, 0.2825, 0.2478], ["O", "2a", 0.4372, 0.4675, 0.689], ["O", "2a", 0.4606, 0.6975, 0.4532], ["O", "2a", 0.499, 0.1754, 0.793], ["N", "2a", 0.1407, 0.5102, 0.0507], ["N", "2a", 0.2534, 0.9417, 0.8252], ["N", "2a", 0.3556, 0.8998, 0.5987], ["N", "2a", 0.5092, 0.3763, 0.7775]], "relaxed_in": "r²SCAN+rVV10", "starting_structure": "a measured one from the Crystallography Open Database"}, "values": {"mean_charges_e": {"C": 0.37, "H": 0.2, "O": -0.74, "N": -0.03}, "charges_of_unlike_sites_e": {"C1": -0.03, "C2": -0.04, "C3": 0.05, "C4": 0.06, "C5": 0.27, "C6": 0.31, "C7": 0.33, "C8": 1.71, "C9": 1.03, "C10": 0.05, "C11": 0.27, "H1": 0.02, "H2": 0.0, "H3": 0.03, "H4": 0.03, "H5": 0.04, "H6": 0.17, "H7": 0.03, "H8": 0.07, "H9": 0.05, "H10": 0.67, "H11": 0.49, "H12": 0.52, "H13": 0.53, "H14": 0.15, "O1": -0.48, "O2": -0.5, "O3": -0.52, "O4": -1.22, "O5": -0.5, "O6": -1.21, "O7": -0.49, "O8": -1.24, "O9": -0.51, "N1": 0.36, "N2": 0.31, "N3": -1.15, "N4": 0.34}, "mean_basin_volumes_Å3": {"C": 8.6, "H": 5.0, "O": 15.8, "N": 8.3}}, "ground_state": {"method": "r²SCAN+rVV10", "program": "our DFT code", "energy_above_hull_meV_per_atom": 432, "magnetic_order": "none"}, "notes_on_the_results": {"notes": ["The remaining notes are on the crystal's structure and ground state.", "The crystal's relaxation moved far from the starting structure.", "Its volume ends 8% smaller than in the measured structure from which it began. The calculation leaves out thermal and zero-point expansion."]}, "run_times": {"this_property": ["Our DFT code, r²SCAN+rVV10 single point with Bader charges (76 atoms, 60 k-points): 1.8 min on 16 vCPUs (Intel Xeon)."]}}